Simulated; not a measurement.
{"formula": "MgWRu2", "space_group": "Fm-3m", "property": "plasma frequency and Fermi velocity", "method": {"name": "r²SCAN", "program": "The DFT code and BoltzTraP2 26.3.1", "known_error": "In our tests on 28 metals, its plasma frequencies missed the measured ones by 13% in the median and were mostly too high, most of all in the magnets Fe and FeSn, at 1.7 and 2.6 times the measured."}, "notes": ["BoltzTraP2 interpolated the bands from 752 irreducible k-points. The sums over the Fermi surface are at 300 K, without spin–orbit coupling. The plasma frequency is Drude's, unscreened. All electrons are taken to have one mean free path λ, which isn't calculated. Correlations that make electrons heavier are left out."], "values": {"plasma_frequency_eV": 2.24, "rms_fermi_velocity_1e5_m_per_s": 5.18, "resistivity_times_mean_free_path_1e-16_ohm_m2": 53.5}, "structure": {"cell": {"a": 6.145}, "sites": [["Mg", "4a", 0, 0, 0], ["W", "4b", 0.5, 0.5, 0.5], ["Ru", "8c", 0.25, 0.25, 0.25]], "relaxed_in": "r²SCAN", "starting_structure": "a calculated one from the Materials Project"}, "ground_state": {"method": "r²SCAN", "program": "dft", "energy_above_hull_meV_per_atom": 0, "magnetic_order": "none"}, "notes_on_the_results": {"notes": ["On their own k-mesh, these sums have 0.10 states per eV and atom at the Fermi level."]}, "run_times": {"this_property": ["r²SCAN single point with band energies, 7 runs (4 atoms, 9×9×9 k-mesh): from 5 s (bands at 56 k-points) to 11 s (bands at 752 k-points) on 4 vCPUs (AMD EPYC), summing to 61 s.", "BoltzTraP2, band interpolation and Boltzmann transport, 4 runs (4 atoms, 4 bands): from 7 s (56 irreducible k-points) to 14 s (752 irreducible k-points) on 4 vCPUs (AMD EPYC), summing to 37 s.", "Together these used 6.5 vCPU-minutes."]}}